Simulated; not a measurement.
{"formula": "Co3V2O8", "space_group": "Cmc2_1", "property": "surface energy and band edges", "of": {"face": "(0 1 0)", "termination": "half a plane of CoO2, with VO2 at 1.36 Å beneath it as cut"}, "method": {"name": "r²SCAN+U (U = 2.3 eV on Co and 1 eV on V) on a slab", "program": "dft"}, "notes": ["The cut leaves half of one plane on each side, and a face that ends in a whole plane can have very different values.", "The cut breaks 28.0 Co–O (2.06 to 2.16 Å) bonds per nm², for the two new faces together.", "In the slab, the orbitals that have a U started from the crystal's own filling. The free atoms were slightly shaken. The outer ions' other fillings weren't searched, and one may lie lower.", "The slab is bare and stoichiometric. A learned potential (PET-OMat) chose its cut and starting positions, from which r²SCAN+U relaxed it.", "The remaining notes are on the crystal's structure and ground state.", "The crystal's structure is within 0.1 Å of space group Cmce.", "In our tests on oxides, the gap in r²SCAN with a U missed measured ones by 0.5 eV on average, and was about as often too wide as too narrow.", "r²SCAN+U can choose the wrong magnetic order, or give one to a crystal that really has none.", "With a U, an order of the d orbitals can distort a crystal far more than it really does."], "caution": "Some of these results are doubtful; see the notes after them.", "values": {"surface_energy_J_per_m2": null, "ionisation_energy_eV": null, "electron_affinity_eV": null}, "structure": {"cell": {"a": 6.023, "b": 11.518, "c": 8.294}, "sites": [["Co", "4a", 0, 0.2482, 0], ["Co", "8b", 0.2496, 0.3834, 0.2484], ["V", "4a", 0, 0.1273, 0.3815], ["V", "4a", 0, 0.3725, 0.6189], ["O", "4a", 0, 0.0003, 0.7745], ["O", "4a", 0, 0.2484, 0.247], ["O", "4a", 0, 0.2502, 0.7521], ["O", "4a", 0, 0.4983, 0.7294], ["O", "8b", 0.23, 0.3687, 0.4995], ["O", "8b", 0.2305, 0.1333, 0.5004]], "relaxed_in": "r²SCAN+U (U = 2.3 eV on Co and 1 eV on V)", "starting_structure": "a measured one from the Crystallography Open Database", "slab": {"atoms": 52, "thickness_A": 11.5, "surface_cell": {"a": 6.02, "b": 8.29, "gamma": 90.0}}}, "ground_state": {"method": "r²SCAN+U", "program": "dft", "energy_above_hull_meV_per_atom": 0, "magnetic_order": "ferromagnetic"}, "notes_on_the_results": {"notes": ["The slab, or the cell that it's set against, may not have kept the crystal's state of spins and orbitals. So its figures are unreliable, and none is given as a value.", "The remaining notes are on the crystal's structure and ground state.", "The crystal's relaxation began in space group Cmce with 26 atoms in the primitive cell, and didn't keep that symmetry."], "on_the_method": {"known_error": "None applies, since it gives no value."}}, "run_times": {"this_property": ["The learned potential PET-OMat, first guess at the structure, which DFT may not use (26 atoms): 17 s on 4 vCPUs (AMD EPYC).", "The learned potential PET-OMat, screening and relaxations of candidate slabs, 4 runs: from 1.8 min (at most 96 atoms, 1 face) to 18 min (at most 200 atoms, 9 faces) on 16 vCPUs, summing to 30 min.", "r²SCAN+U relaxation in a fixed cell, 7 runs (spin-polarised): from 51 s (26 atoms, 48 k-points, 5 steps) to 11 min (104 atoms, 4 k-points, cell with vacuum, 7 steps) on 16 vCPUs (AMD EPYC), summing to 32 min.", "r²SCAN+U single point (26 atoms, 48 k-points, spin-polarised): 80 s on 4 vCPUs (Intel Xeon).", "r²SCAN+U single point, 7 runs (spin-polarised): from 21 s (26 atoms, 60 k-points) to 2.5 min (78 atoms, 12 k-points, cell with vacuum) on 16 vCPUs (AMD EPYC), summing to 7.9 min.", "r²SCAN+U single point with band energies (78 atoms, 12 k-points, bands at 20 k-points, spin-polarised, cell with vacuum): 5.1 min on 16 vCPUs (AMD EPYC).", "r²SCAN+U single point with band energies (26 atoms, 32 k-points, bands at 1 k-point, spin-polarised): 43 s on 4 vCPUs (Intel Xeon).", "HSE06 single point with band energies (26 atoms, 32 k-points, bands at 2 k-points, spin-polarised): 3.8 min on 16 vCPUs (AMD EPYC).", "HSE06 single point, with its SCF unconverged (52 atoms, 4 k-points, spin-polarised, cell with vacuum): 7.9 min on 16 vCPUs (AMD EPYC).", "HSE06 single point (52 atoms, 4 k-points, spin-polarised, cell with vacuum): 3.0 h on 16 vCPUs (AMD EPYC).", "Together these used 71 vCPU-hours.", "These runs were for 3 cuts of its faces together."]}}